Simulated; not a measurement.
{"formula": "Sr2CuO2(CO3)", "space_group": "I4/m", "property": "magnetic ground state among collinear orders", "method": {"name": "r²SCAN", "program": "dft", "known_error": "On insulators without a U in our tests, it told rightly whether a magnet has a net moment or is an antiferromagnet in 124 of 135, missed measured ordered moments by 0.4 μB on average, and gave an order to 9 of 22 that really have none. Its competing phases and elements may have used any of our builds. Put on one zero, their energies agreed within 0.13 meV per atom in nine of ten, but about one magnetic run in fifty ended in another state."}, "notes": ["The moments are spins alone, and a site's is that within a sphere whose radius is about 0.4 of its atom's shortest bond."], "caution": "Some of these results are doubtful; see the notes after them.", "values": {"magnetic_order": "antiferromagnetic", "kind_of_order_is_decided_in_this_method": true, "net_moment_μB_per_formula_unit": 0.0, "site_moments_μB": {"Cu": [0.5, -0.5]}, "list_of_orders": [{"order": "the ground state's order (spins opposed in all of the Cu–Cu pairs at 3.89 Å and none at 7.54 Å)", "energy_meV_per_magnetic_atom": -77}, {"order": "spins opposed in all of the Cu–Cu pairs at 3.89 Å and all at 7.54 Å", "energy_meV_per_magnetic_atom": -77}, {"order": "spins opposed in 3/4 of the Cu–Cu pairs at 3.89 Å and half at 7.54 Å", "energy_meV_per_magnetic_atom": -27}, {"order": "spins opposed in half of the Cu–Cu pairs at 3.89 Å and half at 7.54 Å (0.2 μB on Cu)", "energy_meV_per_magnetic_atom": -4.6}, {"order": "parallel spins (0.1 μB on Cu)", "energy_meV_per_magnetic_atom": 0}]}, "structure": {"cell": {"a": 7.788, "c": 15.052}, "sites": [["Sr", "4e", 0, 0, 0.1285], ["Sr", "4e", 0, 0, 0.3518], ["Sr", "8g", 0, 0.5, 0.1357], ["Cu", "8f", 0.25, 0.25, 0.25], ["C", "8h", 0.2448, 0.2641, 0], ["O", "8h", 0.0784, 0.2659, 0], ["O", "16i", 0.0001, 0.2499, 0.2397], ["O", "16i", 0.1744, 0.2368, 0.4258]], "relaxed_in": "r²SCAN", "starting_structure": "a calculated one from the Alexandria database"}, "ground_state": {"method": "r²SCAN", "program": "dft", "energy_above_hull_meV_per_atom": 23}, "notes_on_the_results": {"notes": ["By their coarse meshes of k-points, the list's energies can be several meV off.", "Spins are opposed in all of the Cu–Cu pairs at 3.89 Å and in none at 5.51 Å. The spins form alternating (110) layers, 2.8 Å apart. The pairs that O bridges at over 140° are Cu–O–Cu at 3.89 Å (171°), all opposed.", "This is the lowest state found from 13 collinear starts. The list's distances and energies, per Cu, are from rougher runs with fewer k-points, on the structure relaxed from parallel spins. With the two compared states relaxed and with the full k-points, this state lies 77 meV per Cu below the state without moments. The list leaves out further states, from −4.5 up. In the list, the states at −4.6 and 0 are metals.", "Without a U, the gap in r²SCAN of a compound with moments on an open d shell can be several times too narrow."]}}